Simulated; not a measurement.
{"formula": "La2MgMnO6", "space_group": "R-3", "property": "altermagnetism and spin splitting", "method": {"name": "r²SCAN+U (U = 1.7 eV on Mn)", "program": "dft", "known_error": "Its classing of a given order agreed with a second analysis for all 137 antiferromagnets in our tests, so it is as sure as the calculated order and structure."}, "notes": ["These values belong to the calculated collinear order, which may well not be the real one, and another order would have others.", "The remaining notes are on the crystal's structure and ground state.", "In our tests on oxides, the gap in r²SCAN with a U missed measured ones by 0.5 eV on average, and was about as often too wide as too narrow.", "r²SCAN+U can choose the wrong magnetic order, or give one to a crystal that really has none."], "structure": {"cell": {"a": 5.517, "c": 13.283}, "sites": [["La", "6c", 0, 0, 0.2505], ["Mg", "3a", 0, 0, 0], ["Mn", "3b", 0, 0, 0.5], ["O", "18f", 0.0138, 0.4483, 0.2479]], "relaxed_in": "r²SCAN+U (U = 1.7 eV on Mn)", "starting_structure": "a calculated one from the Materials Project"}, "values": {"is_altermagnet": false, "largest_spin_moment_within_a_sphere_μB": 2.57}, "ground_state": {"method": "r²SCAN+U", "program": "dft", "energy_above_hull_meV_per_atom": 0, "magnetic_order": "antiferromagnetic"}, "notes_on_the_results": {"notes": ["In the calculated order, spins are opposed in 2/3 of the Mn–Mn pairs at 5.45 Å and in 2/3 at 5.52 Å. The real crystal's pattern can be another.", "It isn't an altermagnet, since a translation takes one spin's atoms to the other's, which makes the two spins' bands the same at every k-point. None of the orders that were searched is one."]}}